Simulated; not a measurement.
{"formula": "Ti3Ru4Sn", "space_group": "Pmmm", "property": "electric field gradients and quadrupole couplings", "method": {"name": "r²SCAN", "program": "dft", "known_error": "In our tests on 74 crystals, 83 quadrupole couplings of various elements lay typically 10% from the measured ones, and within 25% four times in five, though small ones can be far off."}, "notes": ["The gradients are for atoms at rest. Vzz is the tensor's principal value of largest size. A coupling is the size of eQVzz/h, for the isotope's tabulated quadrupole moment Q (Stone, IAEA, INDC(NDS)-0833, 2021). A site's number counts its element's sites in the structure's order.", "Spin–orbit coupling is left out, which can move the gradients at and beside Sn. In our tests it moved some heavy elements' by next to nothing, and Bi's in Bi₂Se₃ by over half."], "caution": "Some of these results are doubtful; see the notes after them.", "structure": {"cell": {"a": 3.116, "b": 4.369, "c": 8.757}, "sites": [["Ti", "1a", 0, 0, 0], ["Ti", "2r", 0, 0.5, 0.2482], ["Ru", "1f", 0.5, 0.5, 0], ["Ru", "1h", 0.5, 0.5, 0.5], ["Ru", "2s", 0.5, 0, 0.2407], ["Sn", "1c", 0, 0, 0.5]], "relaxed_in": "r²SCAN", "starting_structure": "a calculated one from the Alexandria database"}, "values": {"sites": {"Ti1": {"Vzz_1e21_V_per_m2": -1.27, "asymmetry": 0.69, "Vzz_axis": "along c", "isotope": "49Ti", "quadrupole_coupling_size_MHz": 7.56, "highest_NQR_line_MHz": 1.54}, "Ti2": {"Vzz_1e21_V_per_m2": -1.28, "asymmetry": 0.02, "Vzz_axis": "along a", "isotope": "49Ti", "quadrupole_coupling_size_MHz": 7.62, "highest_NQR_line_MHz": 1.63}, "Ru1": {"Vzz_1e21_V_per_m2": 1.84, "asymmetry": 0.23, "isotope": "101Ru", "quadrupole_coupling_size_MHz": 20.4, "highest_NQR_line_MHz": 6.07}, "Ru2": {"Vzz_1e21_V_per_m2": -2.27, "asymmetry": 0.03, "isotope": "101Ru", "quadrupole_coupling_size_MHz": 25.3, "highest_NQR_line_MHz": 7.58}, "Ru3": {"Vzz_1e21_V_per_m2": 1.0, "asymmetry": 0.12, "isotope": "101Ru", "quadrupole_coupling_size_MHz": 11.2, "highest_NQR_line_MHz": 3.34}, "Sn": {"Vzz_1e21_V_per_m2": 8.7, "asymmetry": 1.0}}}, "ground_state": {"method": "r²SCAN", "program": "dft", "energy_above_hull_meV_per_atom": 46, "magnetic_order": "none"}, "notes_on_the_results": {"notes": ["At Ru1, Ru2, Ru3 and Sn, a coarser mesh of k-points may change the gradient by up to a quarter, or by 0.04 × 10²¹ V/m² where it is small.", "Where the asymmetry is near 1, Vzz's sign and axis say little."]}, "run_times": {"this_property": ["r²SCAN single point with electric field gradients, 2 runs (8 atoms): 13 s (1,584 k-points) and 26 s (3,328 k-points) on 16 vCPUs (AMD EPYC)."]}}